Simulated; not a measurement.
{"formula": "Ca3MgNi8", "space_group": "R3m", "property": "magnetic ground state among collinear orders", "method": {"name": "r²SCAN", "program": "dft", "known_error": "On metals of V to Ni other than oxides and halides in our tests, it told rightly whether a magnet has a net moment or is an antiferromagnet in 82 of 96, made strong magnets' net moments 14% too large on average, and gave moments to 13 of 22 that have no magnetic order. Its competing phases and elements may have used any of our builds. Put on one zero, their energies agreed within 0.13 meV per atom in nine of ten, but about one magnetic run in fifty ended in another state."}, "notes": ["The moments are spins alone, and a site's is that within a sphere whose radius is about 0.4 of its atom's shortest bond.", "A label such as Ca2 counts that element's sites, in the structure's order.", "Moments that are too large can reverse the polarisation's sign, as they do in iron.", "In our tests r²SCAN made most magnetic metals' net moments too large, a few by over half. A weak moment can be several times too large, and even a large one may not be real."], "caution": "Some of these results are doubtful; see the notes after them.", "structure": {"cell": {"a": 4.967, "c": 24.404}, "sites": [["Ca", "3a", 0, 0, 0], ["Ca", "3a", 0, 0, 0.1265], ["Ca", "3a", 0, 0, 0.5037], ["Mg", "3a", 0, 0, 0.6269], ["Ni", "3a", 0, 0, 0.3135], ["Ni", "3a", 0, 0, 0.8142], ["Ni", "9b", 0.1656, 0.8344, 0.8996], ["Ni", "9b", 0.169, 0.831, 0.3952]], "relaxed_in": "r²SCAN", "starting_structure": "a calculated one from the Alexandria database"}, "values": {"magnetic_order": "ferromagnetic", "kind_of_order_is_decided_in_this_method": false, "net_moment_μB_per_formula_unit": 1.83, "magnetisation_T": 0.12, "site_moments_μB": {"Ca2": -0.03, "Ca3": -0.03, "Ni1": 0.32, "Ni2": 0.23, "Ni3": 0.3, "Ni4": 0.28}, "spin_polarisation_at_fermi_level_percent": -38, "list_of_orders": [{"order": "parallel spins", "energy_meV_per_magnetic_atom": 0}, {"order": "no moments", "energy_meV_per_magnetic_atom": 4.7}]}, "ground_state": {"method": "r²SCAN", "program": "dft", "energy_above_hull_meV_per_atom": 4}, "notes_on_the_results": {"notes": ["By their coarse meshes of k-points, the list's energies can be several meV off.", "The polarisation is averaged over about 0.1 eV, and is negative since it favours the minority spin.", "The magnetic order is undecided, since the lowest states are too close to rank with confidence. One of them has no moments, and the values are for another. DFT often gives a metal weak moments that the real one lacks, so this one's may not be real.", "This is the lowest state found from nine collinear starts. The list's distances and energies, per Ni, are from rougher runs with fewer k-points, on the structure relaxed from parallel spins. With the full k-points, and relaxed only where that promised a gain, the best other state lies 3.6 meV per Ni higher."]}}